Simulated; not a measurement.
{"formula": "MgGa2GeN4", "space_group": "I-42m", "property": "point defect", "of": {"defect": "Si on Ga's site"}, "method": {"name": "r²SCAN supercell at one k-point, searched from several starting structures in PBEsol, corrected for its size, and set against HSE06's band edges", "program": "VASP 6.6.1, with our DFT code for the band edges and the permittivity, and pydefect 0.10.1 for the correction", "known_error": "Twenty donors' levels were 0.15 eV from measured ones on average, but the seven deeper than 0.1 eV were 0.4 off and the worst 1.4; formation energies were 0.5 eV off for Schottky and Frenkel pairs, nearly all in halides, and a like calculation of neutral oxygen vacancies was 0.8 eV off."}, "notes": ["Charges from +1 to −1 were calculated, in a supercell of 80 atoms whose images lie 9.9 Å apart. There, at one mean-value k-point, away from Γ, VASP relaxed ten defect structures with PBEsol, and then, with r²SCAN, the best at each charge that the defect held. A relaxation stops, often at its first step in the second functional, once it is predicted to gain under 4 meV more in the first or 8 meV in the second, and that gain is counted. One that runs out of steps may have up to 50 meV left. The size correction (after Kumagai and Oba) uses a static permittivity of 9.1 to 9.7 by axis.", "The remaining notes are on the crystal's structure and ground state.", "The gap in r²SCAN is typically 20 to 30% too narrow, by our tests."], "caution": "Some of these results are doubtful; see the notes after them.", "values": {"host_band_gap_eV": 3.43, "stable_charges": [1, 0], "transition_levels": [{"charges": "+1/0", "above_valence_band_eV": 3.39, "below_conduction_band_eV": 0.03, "kind": "shallow donor"}], "formation_energy_with_fermi_level_at_valence_band_top_eV": {"+1": -1.26, "0": 2.13}, "formation_energy_with_fermi_level_in_mid_gap_eV": 0.45, "growth_for_these_energies": {"favours_the_defect": "most", "chemical_potentials_from_elements_at_0_K_eV": {"Si": -2.54, "Ga": -0.28}, "in_equilibrium_with": ["the phases into which the crystal would decompose, in its place", "elemental Ge", "N₂ gas at 1000 K and 1 bar", "solid GaN from the Materials Project", "solid MgGeN₂ from the Materials Project", "solid MgSiN₂ from the Materials Project"]}}, "structure": {"cell": {"a": 4.574, "c": 8.815}, "sites": [["Mg", "2a", 0, 0, 0], ["Ga", "4d", 0, 0.5, 0.25], ["Ge", "2b", 0, 0, 0.5], ["N", "8i", 0.2319, 0.2319, 0.3742]], "relaxed_in": "r²SCAN", "starting_structure": "a calculated one from the Alexandria database"}, "ground_state": {"method": "r²SCAN", "program": "our DFT code", "energy_above_hull_meV_per_atom": 24, "magnetic_order": "none"}, "notes_on_the_results": {"notes": ["Aligned by the mean electrostatic potential, HSE06's valence-band top lies 0.57 eV below r²SCAN's, and its conduction-band bottom 0.24 eV above r²SCAN's, whose gap is 2.62 eV with the supercell's settings. Unless it is said below, a deep level stays put while those edges move, so its depth changes by that edge's shift.", "The level (+1/0) is shallow: no deeper state of its electron was found by a search that began in PBEsol, and a hydrogen-like model with a calculated band mass of 0.21 free-electron masses binds it by roughly 0.034 eV.", "At a charge of +1, it has 4 N at 1.77 Å, where Ga had 4 N at 1.96 Å.", "These energies put the crystal 24 meV per atom above its competing phases of other formulas, which is within the functional's error, so it is taken as level with them, which narrows the chemical potentials' range or fixes them.", "At a charge of −1 the extra electrons spread widely from each of the search's usual starting structures that settled in PBEsol, whose conduction band lies too low. So three distorted starting structures were relaxed again at a k-point where that band lies 1.00 eV higher. The lowest structure that kept those electrons localised was relaxed in r²SCAN at the usual k-point, but gave no such state there. A DX centre isn't ruled out.", "N₂ is taken as no richer than at 1000 K and 1 bar, and all else is at 0 K. With the Fermi level less than 1.26 eV above the valence-band top its energy is below zero, so it would form until it had pushed the Fermi level back.", "Only the nearest neighbours are listed, so longer bonds may be left out. HSE06 often makes so wide a gap too narrow, by a few tenths of an eV or, in the widest, by over 2 eV, so levels may lie further from one edge or both than is given, and one just inside the true gap may be missed. The edges' error also passes into the formation energies of charged states, and of those with a shallow or localised carrier."]}, "run_times": {"this_property": ["Our DFT code, r²SCAN single point (8 atoms, 5×5×5 k-mesh): 6 s on 4 vCPUs (AMD EPYC).", "Our DFT code, HSE06 single point with band energies (8 atoms, 5×5×5 k-mesh, bands at 1 k-point): 22 s on 16 vCPUs (AMD EPYC).", "Our DFT code, r²SCAN single point with band energies (8 atoms, 245 k-points, bands at 4 k-points): 7 s on 4 vCPUs (AMD EPYC).", "Our DFT code, r²SCAN DFPT Γ-point phonons, permittivity and Born charges with their ground state (8 atoms, 147 k-points, further k-points of its own for the field's response): 18 s on 16 vCPUs (AMD EPYC).", "pydefect, finite-size charge corrections, 10 runs: 2 to 3 s each on 4 vCPUs (AMD EPYC), summing to 24 s.", "Its runs, timed or not, include those on the perfect crystal, and any on an element, but not those behind its hull of competing phases."]}}